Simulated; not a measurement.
{"formula": "Sc3TaNb2C6", "space_group": "C2/m", "property": "orbital make-up of the electronic states", "method": {"name": "r²SCAN, with Löwdin's projections of the states", "program": "our DFT code", "known_error": "In our tests on 61 crystals, our DFT code and VASP agreed within 0.05 eV on a centre and 1 point on a share nine times in ten, but another choice of orbitals often changes a share by 10 to 60% of itself, and typically moves a centre by 0.1 eV, or by 0.3 for an early metal's d and 0.7 for a metal's p."}, "notes": ["Our DFT code projects the states on free atoms' orbitals, made orthogonal by Löwdin's method, and our own script averages over energy, so counts and shares are approximate.", "A shell's centre is the mean energy of the middle 80% of its filled states, over all its element's atoms, and its marks are the means around their 10% and 90% points. Its count includes its share of the bonds, so a formally empty shell has one too.", "Energies are from the Fermi level, and states are counted down to −17 eV. A shell may have gaps between its marks, so its centre is a mean and needn't be a level. Weight in a distant band can pull a mark far out, and the centre too.", "Densities of states are of both spins, and are converged to about 5%, except beside narrow peaks and in dips. Those at the Fermi level are averaged over about 0.1 eV, so beside a steep edge they take in its tail.", "The rest of the states lies in shells that aren't named, such as most elements' outer s, or in no orbital, as between the atoms. Most metals' empty p shells aren't projected on, so their neighbours' counts and shares take in part of that weight.", "The d shell of Sc is wide enough to take in part of the neighbours' states, so its weight in the filled states and at the Fermi level can be too high.", "These states are calculated without spin–orbit coupling, which would split Ta 5d."], "structure": {"cell": {"a": 5.541, "b": 9.599, "c": 5.614, "beta": 109.25}, "sites": [["Sc", "2a", 0, 0, 0], ["Sc", "4g", 0, 0.3329, 0], ["Ta", "2d", 0, 0.5, 0.5], ["Nb", "4h", 0, 0.1666, 0.5], ["C", "4i", 0.2463, 0, 0.7349], ["C", "8j", 0.2443, 0.334, 0.735]], "relaxed_in": "r²SCAN", "starting_structure": "a calculated one from the Alexandria database"}, "values": {"filled_shells": {"Sc 3d": {"electrons_per_atom": 1.8, "centre_eV": null, "lower_mark_eV": null, "upper_mark_eV": -1.0}, "Ta 5d": {"electrons_per_atom": 3.6, "centre_eV": null, "lower_mark_eV": null, "upper_mark_eV": -1.7}, "Nb 4d": {"electrons_per_atom": 3.8, "centre_eV": null, "lower_mark_eV": null, "upper_mark_eV": -1.6}, "C 2p": {"electrons_per_atom": 3.3, "centre_eV": -2.82, "lower_mark_eV": -4.7, "upper_mark_eV": -1.0}}, "states_at_the_fermi_level_per_eV_per_atom": 0.13, "mean_states_per_eV_per_atom_in_ranges_from_the_fermi_level": {"−1.5 to 0 eV": 0.35, "−0.3 to 0 eV": 0.13, "0 to 0.3 eV": 0.13, "0 to 1.5 eV": 0.24}, "shares_at_the_fermi_level_percent": {"C 2p": 58, "Nb 4d": 16, "Sc 3d": 16, "Ta 5d": 6, "the rest": 3}, "states_at_the_fermi_level_per_eV_per_atom_of_its_element": {"Sc 3d": 0.082, "Ta 5d": 0.097, "Nb 4d": 0.13, "C 2p": 0.15}}, "ground_state": {"method": "r²SCAN", "program": "our DFT code", "energy_above_hull_meV_per_atom": 1, "magnetic_order": "none"}, "notes_on_the_results": {"notes": ["Part of Sc 3d lies far down, among the s bands, which pull its lower mark down to −8.9 eV, and can pull its centre too, which comes out at −2.85 eV, so neither is given as a value.", "Part of Ta 5d lies far down, among the s bands, which pull its lower mark down to −10.3 eV, and can pull its centre too, which comes out at −4.07 eV, so neither is given as a value.", "Part of Nb 4d lies far down, among the s bands, which pull its lower mark down to −9.8 eV, and can pull its centre too, which comes out at −3.94 eV, so neither is given as a value.", "Within 1.5 eV of the Fermi level the density of states, per eV and atom and averaged over about 0.1 eV, is highest (0.55) at −1.40 eV. Within 1.5 eV of the Fermi level it is lowest (0.12) at −0.15 eV."]}, "run_times": {"this_property": ["Our DFT code, r²SCAN single point with density of states (12 atoms, 448 k-points, 2,548-point k-mesh for the density of states): 37 s on 16 vCPUs (AMD EPYC)."]}}